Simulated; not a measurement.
{"material": "FeAl on GaN(000-1)", "family": "contacts to nitride semiconductors", "design": {"semiconductor": "GaN", "face": "(000-1)", "contact": "FeAl"}, "method": "Our DFT code. The contact is strained by up to 7% to fit the semiconductor's face, in up to eight orientations. For each, the learned potential PET-MAD searches where the two crystals end and how their outer atoms lie. Cells are ranked by its interface energy plus its energy for straining 1 nm of the contact. The lowest four, of those within 0.4 J/m² of the lowest, are relaxed in r²SCAN with PAW at 480 eV. Each alternates semiconductor and contact, with no vacuum and two interfaces, which are searched separately. Unless the face is polar, its barrier is the mean of the two. The electrostatic potential in the semiconductor's middle places the bulk's HSE06 band edges against r²SCAN's Fermi level, and the result is the mean over the cells. A cell's k-mesh is shifted to leave out the zone's centre and its other high-symmetry points, so that r²SCAN's narrow gap holds the Fermi level back less. VASP supplied the edges' small steps from the k-mesh to the true extrema, and the valence edge's rise by spin–orbit coupling.", "check_against_measurements": {"summary": "This method failed its comparison with measurements on such contacts. Against published electron barriers of 13 contacts on GaN and AlN, it was 1.16 eV off (root mean square), though studies of n-type and p-type layers differ by more than that among themselves. Within one study, the difference between two contacts was 1.00 eV off, which is worse than the 0.42 eV of predicting none. AlGaN₂, BN, most compounds and interface energies are unchecked. That comparison came before the search was made to favour stoichiometric faces, and a rerun of most of its cases was still worse than predicting none. The calculated gaps of GaN and AlN are 3.15 and 5.61 eV, against a measured 3.43 (Liu et al., MRS Proceedings) and 6.02 (Physical Review B 82, 075208, 2010). So these values are this method's, and aren't known to be a real contact's.", "properties": {}}, "no_result": "2 of its 3 cells gave no result, as their electrons didn't reach self-consistency, their distances or energies were impossible, or their runs were lost.", "run_times": ["structure search with the learned potential PET-MAD, 5 runs (102 to 223 atoms): 505 to 906 s each on 16 vCPUs (AMD EPYC).", "r²SCAN relaxation in our DFT code (190 atoms): 19,796 s on 16 vCPUs (Intel Xeon).", "r²SCAN single point in our DFT code (190 atoms): 17,336 s on 16 vCPUs (Intel Xeon).", "r²SCAN relaxation in our DFT code, with no result, 2 runs: 6,021 to 13,737 s each on 16 vCPUs (Intel Xeon)."]}